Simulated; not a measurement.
{"formula": "Eu2W3O12", "space_group": "C2/c", "property": "relaxed structure and formation energy", "method": {"name": "r²SCAN", "program": "dft", "known_error": "On oxides and halides in our tests, it missed measured formation enthalpies by 0.07 eV per atom and volumes by 1% on average. Its competing phases and elements may have used any of our builds. Put on one zero, their energies agreed within 0.13 meV per atom in nine of ten, but about one magnetic run in fifty ended in another state."}, "notes": ["A learned potential took the relaxation's first steps, and DFT finished it. No distortion of lower symmetry was looked for, except any that an order of spins or orbitals brings, so the crystal may be unstable against one.", "The values with spin–orbit coupling rest on a further run, with no atom moved and the spins started along c. All the others leave it out.", "The hull is built from a list of measured and predicted phases of these elements, in the same method. Most of those were relaxed by a learned potential and then loosely by DFT, which in a few left the potential's cell as it was.", "In our tests the cohesive energies of 22 transition metals missed by 0.4 eV per atom on average, and a compound carries its elements' errors in proportion.", "A label such as W1 counts that element's sites, in the structure's order.", "The formation energy is relative to distorted bcc Eu (antiferromagnetic in r²SCAN), bcc W and O₂ molecules.", "Our list of phases has no other structure of this formula, so none was compared.", "r²SCAN puts Eu's filled 4f levels too high, which narrows the gap of a compound of divalent Eu or closes it, and its volume can be 5% too small. It also binds trivalent Eu too weakly, by about 0.6 eV for each Eu atom beyond its usual error, in our test against measurement.", "Beside the open 4f shell of trivalent Ce, Eu or Yb, the gap in r²SCAN usually opens at the 4f levels, and was 4 to 8 times too narrow in our tests on five oxides.", "r²SCAN can choose the wrong magnetic order, or give one to a crystal that really has none."], "caution": "Some of these results are doubtful; see the notes after them.", "structure": {"cell": {"a": 7.68, "b": 11.411, "c": 11.499, "beta": 109.36}, "sites": [["Eu", "8f", 0.1642, 0.1234, 0.0926], ["W", "4e", 0, 0.8679, 0.25], ["W", "8f", 0.1458, 0.3926, 0.5542], ["O", "8f", 0.0552, 0.2833, 0.444], ["O", "8f", 0.0568, 0.4642, 0.9204], ["O", "8f", 0.1256, 0.2106, 0.8896], ["O", "8f", 0.1375, 0.0453, 0.456], ["O", "8f", 0.1675, 0.0424, 0.7209], ["O", "8f", 0.2262, 0.3183, 0.6986]], "relaxed_in": "r²SCAN", "before_relaxation": {"source": "a measured one from the Crystallography Open Database", "space_group": "C2/c", "cell": {"a": 7.676, "b": 11.463, "c": 11.396, "beta": 109.63}, "sites": [["Eu", "8f", 0.1662, 0.1232, 0.0934], ["W", "4e", 0, 0.8682, 0.25], ["W", "8f", 0.1452, 0.3935, 0.5507], ["O", "8f", 0.052, 0.286, 0.442], ["O", "8f", 0.053, 0.459, 0.923], ["O", "8f", 0.132, 0.208, 0.888], ["O", "8f", 0.141, 0.05, 0.462], ["O", "8f", 0.161, 0.045, 0.721], ["O", "8f", 0.222, 0.32, 0.695]]}}, "values": {"formation_energy_eV_per_atom": -2.65, "energy_above_hull_meV_per_atom": 0, "cohesive_energy_eV_per_atom": 6.32, "band_gap_eV": 0.63, "gap_is_direct": false, "least_direct_gap_eV": 0.64, "density_g_per_cm3": 7.32, "volume_Å3_per_atom": 13.98, "magnetic_order": "ferromagnetic", "kind_of_order_is_decided_in_this_method": false, "net_moment_μB_per_formula_unit": 12.0, "formation_energy_with_spin_orbit_eV_per_atom": -2.649, "band_gap_with_spin_orbit_eV": 0.64, "dimensions_of_bonding": 3, "is_polar": false, "nearest_neighbours_Å": {"W–O": 1.75, "Eu–O": 2.36}, "neighbours": {"Eu": "8 O at 2.36 to 2.46 Å [distorted EuO₈ triangular dodecahedron]", "W1": "4 O (2 at 1.76 and 2 at 1.81 Å) [WO₄ tetrahedron, angles 104 to 121°]", "W2": "5 O (4 at 1.75 to 1.86 and 1 at 2.19 Å)", "O1, O5 and O6": "1 W at 1.75 to 1.78 Å and 1 Eu at 2.36 to 2.42 Å", "O2": "2 W at 1.86 and 2.19 Å (107° apart) and 1 Eu at 2.41 Å", "O3 and O4": "1 W at 1.81 to 1.85 Å and 2 Eu at 2.37 to 2.46 Å"}, "shortest_distances_of_other_pairs_Å": {"W–W": 3.28, "Eu–W": 3.68, "Eu–Eu": 3.91}, "lowest_mixture_of_other_formulas": [{"formula": "Eu2WO6", "space_group": "P2/c", "share_of_atoms": 0.529, "formation_energy_eV_per_atom": -2.924, "structure_is_by_analogy": true}, {"formula": "WO3", "space_group": "Pbcn", "share_of_atoms": 0.471, "formation_energy_eV_per_atom": -2.313, "structure_is_from": "the Materials Project"}], "energy_above_that_mixture_meV_per_atom": -14}, "measured": ["Measured at an unlisted temperature: a = 7.676 Å, b = 11.463 Å, c = 11.396 Å and β = 109.63° (Templeton and Zalkin, Acta Crystallographica 16, 762, 1963; COD 2310499). The relaxed volume is 0.7% larger. In the measured cell, the relaxed fractional coordinates put every atom within 0.09 Å of its measured place.", "Measured: density 7440 kg/m³.", "Measured: density 7440 kg/m³, or 7.44 g/cm³.", "Measured: volume 13.89 Å³/atom (diffraction)."], "notes_on_the_results": {"notes": ["The lowest orders that were compared lie within 1 meV per magnetic atom of each other, so in this method the crystal would order only below about 10 K, if at all, unless other pairs of spins couple more strongly.", "Through its 8 O, Eu shares edges with 2 Eu and 1 W, and corners with 7 W. Through its 4 O, W1 shares corners with 6 Eu. Through its 5 O, W2 shares edges with 1 Eu and 1 W, and corners with 4 Eu.", "The relaxed crystal is itself among the listed phases, one from the Materials Project, and the Materials Project or the COD lists a sample in its space group.", "Its Eu has a moment of about 6 μB, which marks it as trivalent, or nearly so. The real trivalent ion has no moment in its ground state, since its orbital moment, which is left out here, cancels its spin. r²SCAN also puts its one empty majority-spin 4f level at or just above the Fermi level, which closes any real gap or makes it far too narrow.", "The magnetic order is undecided, since the lowest states are too close to rank with confidence.", "The band gap is indirect, from a point near k = (0.67, 0, −0.11) to a point near k = (0.43, 0, −0.47). Both edges of the gap belong to the majority spin. The least direct gap within one spin lies at a point near k = (0.5, 0, −0.31). Here k is in the reciprocal axes of the conventional cell."]}, "run_times": {"relaxation_and_ground_state": ["The learned potential PET-OMat, first guess at the structure, which DFT may not use (34 atoms): 14 s on 4 vCPUs (Intel Xeon).", "r²SCAN single point, 17 runs (spin-polarised): from 15 s (34 atoms, 48 k-points, light settings) to 2.0 min (34 atoms, 96 k-points) on 16 vCPUs (AMD EPYC), summing to 12 min.", "r²SCAN relaxation (34 atoms, 45 k-points, spin-polarised, 7 steps): 50 s on 16 vCPUs (AMD EPYC).", "r²SCAN single point with band energies, 4 runs (34 atoms, spin-polarised): from 35 s (30 k-points, bands at 21 k-points) to 92 s (96 k-points, bands at 118 k-points) on 16 vCPUs (AMD EPYC), summing to 4.1 min.", "r²SCAN+SOC single point with band energies (34 atoms, 30 k-points, bands at 21 k-points): 11 min on 16 vCPUs (AMD EPYC).", "Together these used 7.6 vCPU-hours."]}}